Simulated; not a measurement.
{"formula": "Ba6GeP2", "space_group": "C2/m", "property": "electric field gradients and quadrupole couplings", "method": {"name": "r²SCAN+rVV10", "program": "dft", "known_error": "In our tests on 74 crystals, none a known magnet or with a U, 83 quadrupole couplings lay typically 10% from the measured ones, but small ones can be far off, and in four salts with nearly degenerate d orbitals Fe's Mössbauer splittings were mostly 1.6 to 3 times too large."}, "notes": ["The gradients are for atoms at rest. Vzz is the tensor's principal value of largest size. A coupling is the size of eQVzz/h, for the isotope's tabulated quadrupole moment Q (Stone, IAEA, INDC(NDS)-0833, 2021). A site's number counts its element's sites in the structure's order.", "The gradients are those of the magnetic state, whose order, uneven filling of the orbitals or slight distortion can give a site a gradient or an asymmetry that the structure's symmetry forbids. Where it makes a site's atoms differ, the largest is given. An NQR line leaves out the hyperfine field of that order, which would split it."], "caution": "Some of these results are doubtful; see the notes after them.", "values": {"sites": {"Ba1": {"Vzz_1e21_V_per_m2": 16.7, "asymmetry": 0.83, "Vzz_axis": "along b", "isotope": "137Ba", "quadrupole_coupling_size_MHz": 95.5, "highest_NQR_line_MHz": 53.0}, "Ba2": {"Vzz_1e21_V_per_m2": -10.5, "asymmetry": 0.63, "Vzz_axis": "along b", "isotope": "137Ba", "quadrupole_coupling_size_MHz": 59.9, "highest_NQR_line_MHz": 31.9}, "Ba3": {"Vzz_1e21_V_per_m2": 7.49, "asymmetry": 0.32, "Vzz_axis": "at 90° to its shortest bond (to P)", "isotope": "137Ba", "quadrupole_coupling_size_MHz": 42.7, "highest_NQR_line_MHz": 21.7}, "Ge": {"Vzz_1e21_V_per_m2": -0.76, "asymmetry": 0.31, "isotope": "73Ge", "quadrupole_coupling_size_MHz": 3.62, "highest_NQR_line_MHz": 0.599}, "P": {"Vzz_1e21_V_per_m2": -0.62, "asymmetry": 0.62}}}, "structure": {"cell": {"a": 16.052, "b": 5.952, "c": 10.752, "beta": 124.94}, "sites": [["Ba", "4i", 0.0401, 0, 0.7179], ["Ba", "4i", 0.2497, 0, 0.3591], ["Ba", "4i", 0.3605, 0, 0.9291], ["Ge", "2a", 0, 0, 0], ["P", "4i", 0.1752, 0, 0.5851]], "relaxed_in": "r²SCAN+rVV10", "starting_structure": "a calculated one from the Alexandria database"}, "ground_state": {"method": "r²SCAN+rVV10", "program": "dft", "energy_above_hull_meV_per_atom": 109, "magnetic_order": "ferromagnetic", "kind_of_order_is_decided_in_this_method": false}, "notes_on_the_results": {"notes": ["At Ge and P, a coarser mesh of k-points may change the gradient by up to a quarter, or by 0.04 × 10²¹ V/m² where it is small.", "Where the asymmetry is near 1, Vzz's sign and axis say little.", "The remaining notes are on the crystal's structure and ground state.", "The magnetic order is undecided, since a rougher run with opposed spins, which are slight within the atomic spheres, ended near or below parallel spins and wasn't followed up. DFT often gives a metal weak moments that the real one lacks, so this one's may not be real."]}, "run_times": {"this_property": ["r²SCAN+rVV10 single point with electric field gradients, 2 runs (9 atoms, spin-polarised): 70 s (450 k-points) and 3.6 min (1,080 k-points) on 16 vCPUs (AMD EPYC)."]}}